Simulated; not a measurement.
{"formula": "Co2Ni3Rh2", "space_group": "C2/m", "property": "electric field gradients and quadrupole couplings", "method": {"name": "r²SCAN", "program": "our DFT code", "known_error": "In our tests on 74 crystals, none a known magnet or with a U, 83 quadrupole couplings lay typically 10% from the measured ones, but small ones can be far off, and in four salts with nearly degenerate d orbitals Fe's Mössbauer splittings were mostly 1.6 to 3 times too large."}, "notes": ["The gradients are for atoms at rest. Vzz is the tensor's principal value of largest size. A coupling is the size of eQVzz/h, for the isotope's tabulated quadrupole moment Q (Stone, IAEA, INDC(NDS)-0833, 2021). A site's number counts its element's sites in the structure's order.", "The gradients are those of the magnetic state, whose order, uneven filling of the orbitals or slight distortion can give a site a gradient or an asymmetry that the structure's symmetry forbids. Where it makes a site's atoms differ, the largest is given. An NQR line leaves out the hyperfine field of that order, which would split it.", "The remaining notes are on the crystal's structure and ground state.", "r²SCAN puts the magnetic metals Cr, Fe and Co too low in energy beside many of their compounds, so one that has been made can seem unstable, most of all where that element is among its competing phases.", "r²SCAN can give a metal moments that are too large, or that the real one lacks, and can choose the wrong order."], "caution": "Some of these results are doubtful; see the notes after them.", "structure": {"cell": {"a": 8.1, "b": 3.63, "c": 5.651, "beta": 97.83}, "sites": [["Co", "4i", 0.4289, 0, 0.2802], ["Ni", "2a", 0, 0, 0], ["Ni", "4i", 0.2873, 0, 0.8703], ["Rh", "4i", 0.1412, 0, 0.4192]], "relaxed_in": "r²SCAN", "starting_structure": "a calculated one from the Alexandria database"}, "values": {"sites": {"Co": {"Vzz_1e21_V_per_m2": -2.18, "asymmetry": 0.49, "Vzz_axis": "along b", "isotope": "59Co", "quadrupole_coupling_size_MHz": 22.2, "highest_NQR_line_MHz": 4.63}, "Ni1": {"Vzz_1e21_V_per_m2": -2.2, "asymmetry": 0.39, "isotope": "61Ni", "quadrupole_coupling_size_MHz": 8.63, "highest_NQR_line_MHz": 4.42}, "Ni2": {"Vzz_1e21_V_per_m2": 1.37, "asymmetry": 0.14, "isotope": "61Ni", "quadrupole_coupling_size_MHz": 5.35, "highest_NQR_line_MHz": 2.68}, "Rh": {"Vzz_1e21_V_per_m2": -0.66, "asymmetry": 0.03}}}, "ground_state": {"method": "r²SCAN", "program": "our DFT code", "energy_above_hull_meV_per_atom": 45, "magnetic_order": "ferromagnetic"}, "notes_on_the_results": {"notes": ["By Löwdin's projections, Co's d orbitals hold 7.64 electrons, and dxy + dx²−y² − (dxz + dyz)/2 − dz² is −0.07, with z along the axis of Vzz. These counts move charge from anions to cations, so they compare only between sites with like neighbours, and to about 0.03 electron. A positive imbalance makes Vzz more positive, but uneven p orbitals, which aren't counted, often outweigh it.", "The gradient at Ni1 and Ni2 is less sure than the known error says. In our repeats of gradients over 0.3 × 10²¹ V/m² that passed our other checks, our DFT code's and VASP's sizes differed by over a quarter at 17 of 48 sites of Ni and 12 of 44 of Ir, against 4% of all others.", "At Ni1, Ni2 and Rh, a coarser mesh of k-points may change the gradient by up to a quarter, or by 0.04 × 10²¹ V/m² where it is small.", "The remaining notes are on the crystal's structure and ground state.", "The ground state leaves out spin–orbit coupling, which is strong on Rh, and can change or remove the moments, and with them the order and any gap."]}, "run_times": {"this_property": ["Our DFT code, r²SCAN single point with electric field gradients, 2 runs (7 atoms, spin-polarised): 2.0 min (2,400 k-points) and 4.4 min (5,400 k-points) on 16 vCPUs (AMD EPYC).", "Our DFT code, r²SCAN single point (7 atoms, 1,296 k-points, spin-polarised): 84 s on 16 vCPUs (AMD EPYC).", "Together these used 2.1 vCPU-hours."]}}